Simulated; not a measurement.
{"formula": "Mg2HgZnSe4", "space_group": "I-42m", "property": "quasiparticle band gap", "method": {"name": "G₀W₀ from r²SCAN, without phonons or spin–orbit coupling, but for the values that name the coupling", "program": "dft", "known_error": "In our tests on 16 semiconductors with heavy atoms, none an oxide, G₀W₀ from r²SCAN missed the measured band gap by 0.2 eV on average without spin–orbit coupling, and by 0.13 with it."}, "notes": ["For the gap with spin–orbit coupling, each band edge is moved as the coupling moves it in r²SCAN.", "The DFT code gives the quasiparticle levels, and our own scripts extrapolate them in plane waves and k-points and interpolate them onto a denser mesh of k-points."], "values": {"band_gap_eV": 2.55, "gap_type": "direct", "valence_top_at": "Γ", "conduction_bottom_at": "Γ", "least_direct_gap_eV": 2.55, "numerical_error_eV": 0.06, "quasiparticle_weight_at_valence_top": 0.77, "quasiparticle_weight_at_conduction_bottom": 0.8, "gap_between_the_same_states_in_r²SCAN_eV": 1.66, "gap_between_the_same_states_with_bare_exchange_eV": 7.5, "band_gap_with_spin_orbit_eV": 2.44, "least_direct_gap_with_spin_orbit_eV": 2.44}, "structure": {"cell": {"a": 5.936, "c": 11.681}, "sites": [["Mg", "4d", 0, 0.5, 0.25], ["Hg", "2a", 0, 0, 0], ["Zn", "2b", 0, 0, 0.5], ["Se", "8i", 0.2338, 0.2338, 0.3747]], "relaxed_in": "r²SCAN+rVV10", "starting_structure": "a calculated one from the Alexandria database"}, "ground_state": {"method": "r²SCAN+rVV10", "program": "dft", "energy_above_hull_meV_per_atom": 29, "band_gap_eV": 1.62, "band_gap_with_spin_orbit_eV": 1.51, "magnetic_order": "none"}, "notes_on_the_results": {"notes": ["G₀W₀ starts from r²SCAN without rVV10, whose gap on this structure is 1.66 eV.", "On 64 k-points, with the screening and the empty bands cut off at 100 eV, G₀W₀'s gap is an unconverged 2.47 eV. Extrapolating the mesh, from 32 and 64 points, changes that by +0.01 eV. Extrapolating the basis, by runs with harder PAW files and cutoffs of up to 260 eV on a coarser mesh, and by a remainder that is fitted to higher cutoffs in small cells, changes it by +0.07 eV. The numerical error is about ±0.06 eV, mostly from the basis."]}, "run_times": {"this_property": ["G₀W₀@r²SCAN quasiparticle energies with their ground state, 5 runs (8 atoms): from 6 s (4 k-points, 525 bands, 100 eV screening cutoff) to 26 s (32 k-points, 525 bands, 100 eV screening cutoff) on 4 vCPUs (AMD EPYC), summing to 73 s.", "G₀W₀@r²SCAN quasiparticle energies with their ground state, 2 runs (8 atoms): 19 s (4 k-points, 2,022 bands, 260 eV screening cutoff) and 51 s (4×4×4 k-mesh, 525 bands, 100 eV screening cutoff) on 16 vCPUs.", "r²SCAN+rVV10 single point with band energies, 2 runs (8 atoms, 75 k-points): 5 s (bands at 4 k-points) and 10 s (bands at 6 k-points) on 4 vCPUs.", "r²SCAN single point, 2 runs (8 atoms): 8 s (75 k-points) and 9 s (200 k-points) on 4 vCPUs (Intel Xeon 6975P-C).", "r²SCAN single point with band energies, 2 runs (8 atoms, 75 k-points): 9 s (bands at 3 k-points) and 15 s (bands at 49 k-points) on 4 vCPUs (Intel Xeon 6975P-C).", "r²SCAN+SOC single point with band energies (8 atoms, 75 k-points, with a search for the band edges over many further k-points): 12 s on 16 vCPUs (AMD EPYC).", "Together these used 30 vCPU-minutes."]}}